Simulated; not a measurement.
{"formula": "SrCaMnNbO6", "space_group": "I-4m2", "property": "orbital make-up of the electronic states", "method": {"name": "r²SCAN+U (U = 1.7 eV on Mn), with Löwdin's projections of the states", "program": "our DFT code", "known_error": "In our tests on eleven compounds of Cr to Ni, VASP's U, which acts on other orbitals than our DFT code's, gave the d states 1 to 9 points more of the valence edge, in one made the lowest empty state another band's, and moved the d states' centre up by up to 0.4 eV and the anion's p down by up to 0.6 in the five where those were compared, while another choice of orbitals often changes a share by 10 to 60% of itself."}, "notes": ["Our DFT code projects the states on free atoms' orbitals, made orthogonal by Löwdin's method, and our own script averages over energy, so counts and shares are approximate.", "A shell's centre is the mean energy of the middle 80% of its filled states, over all its element's atoms, and its marks are the means around their 10% and 90% points. Its count includes its share of the bonds, so a formally empty shell has one too.", "What a shell has below the lowest energy that is counted, as in the 2s bands of N, O and F, is left out, so its count can be short.", "Energies are from the valence-band top, and states are counted down to −12 eV. A shell may have gaps between its marks, so its centre is a mean and needn't be a level. Weight in a distant band can pull a mark far out, and the centre too.", "The U lowers the filled states of the shell that it acts on and raises the empty ones, so these figures depend on its size.", "The shares of the highest filled and the lowest empty state are means over any states that are degenerate with them. Those within 0.3 eV can differ, since a flatter band nearby can outweigh that state.", "The rest of the states lies in shells that aren't named, such as most elements' outer s, or in no orbital, as between the atoms. Most metals' empty p shells aren't projected on, so their neighbours' counts and shares take in part of that weight.", "The empty d shells of Sr and Ca are projected on for the shares, and not for the counts.", "The d shells of Sr and Ca are wide enough to take in part of the neighbours' states, so their weight in the filled states can be too high.", "The remaining notes are on the crystal's structure and ground state.", "In our tests on oxides, the gap in r²SCAN with a U missed measured ones by 0.5 eV on average, and was about as often too wide as too narrow.", "r²SCAN+U can choose the wrong magnetic order, or give one to a crystal that really has none.", "With a U, an order of the d orbitals can distort a crystal far more than it really does."], "caution": "The crystal's structure or ground state is in some doubt; see the notes after the results.", "structure": {"cell": {"a": 5.473, "c": 8.236}, "sites": [["Sr", "2a", 0, 0, 0], ["Ca", "2b", 0, 0, 0.5], ["Mn", "2c", 0, 0.5, 0.25], ["Nb", "2d", 0, 0.5, 0.75], ["O", "4f", 0, 0.5, 0.512], ["O", "8h", 0.2457, 0.7457, 0.25]], "relaxed_in": "r²SCAN+U (U = 1.7 eV on Mn)", "starting_structure": "a calculated one from the Materials Project"}, "values": {"filled_shells": {"Mn 3d": {"electrons_per_atom": 4.9, "centre_eV": -4.41, "lower_mark_eV": -6.6, "upper_mark_eV": -1.4}, "Nb 4d": {"electrons_per_atom": 2.6, "centre_eV": -5.55, "lower_mark_eV": -6.8, "upper_mark_eV": -3.8}, "O 2p": {"electrons_per_atom": 5.1, "centre_eV": -3.96, "lower_mark_eV": -6.3, "upper_mark_eV": -2.1}}, "shares_within_0.3_eV_of_the_valence_band_top_percent": {"O 2p": 52, "Mn 3d": 41, "Nb 4d": 1, "the rest": 5}, "shares_within_0.3_eV_of_the_conduction_band_bottom_percent": {"Mn 3d": 60, "O 2p": 19, "Nb 4d": 9, "the rest": 11}, "shares_of_the_highest_filled_state_percent": {"O 2p": 56, "Mn 3d": 40, "the rest": 4}, "shares_of_the_lowest_empty_state_percent": {"Mn 3d": 62, "O 2p": 14, "Nb 4d": 10, "Sr 4d": 1, "the rest": 12}}, "ground_state": {"method": "r²SCAN+U", "program": "our DFT code", "energy_above_hull_meV_per_atom": 60, "magnetic_order": "antiferromagnetic"}, "notes_on_the_results": {"notes": ["The remaining notes are on the crystal's structure and ground state.", "The crystal's relaxation began in space group F-43m with 10 atoms in the primitive cell, and didn't keep that symmetry.", "Another structure of this formula, one from the Materials Project in space group Cm, lies 41 meV per atom below the crystal.", "The electrons with a U may settle in several states, and this is the lowest that a search found in this cell."]}, "run_times": {"this_property": ["Our DFT code, r²SCAN+U single point with density of states, 2 runs (20 atoms, 100 k-points, 700-point k-mesh for the density of states, spin-polarised): 1.9 min each on 16 vCPUs (AMD EPYC).", "Of these, the runs added for the analysis of the shells (methods run: r²SCAN+U) used 30 vCPU-minutes.", "Of these, the runs added for the analysis of the band edges (methods run: r²SCAN+U) used 30 vCPU-minutes.", "A calculation may also rest on runs that weren't added for it."]}}